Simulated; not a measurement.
{"formula": "LuMn2O5", "space_group": "Pbam", "property": "dielectric response", "method": {"name": "r²SCAN+U (U = 1.7 eV on Mn) finite displacements for the vibrations and the Born charges, by forces and Berry phases, and HSE06 perturbation theory for the electronic permittivity, at 0 K, in its magnetic order and averaged over that order's domains", "program": "dft", "known_error": "In our tests of this method on magnetic insulators in which HSE06 gave a value, most of them with a U, the electronic permittivity was typically 5% from the measured one (12 crystals, whose mean errors reached 10%), and the static one typically 7% (15, many measured at room temperature, whose mean errors reached 21%)."}, "notes": ["Perturbation theory here doesn't take r²SCAN with spin, so the electronic permittivity is HSE06's, on the same structure.", "The indices and the reflectance, at normal incidence, hold well below the gap and above the vibrations, and the polarisability is by Clausius and Mossotti's relation. A single permittivity is a mean over directions, and the single index and the reflectance follow from the mean electronic permittivity. The principal indices are listed lowest first, and the birefringence is their spread.", "Tensors have x along a and y in the plane of a and b, and a Born tensor is that of the atom at its site's listed position, with a row for each direction of the field. An element's sites are numbered in the structure's order.", "The listed frequencies are harmonic, at Γ and transverse, with each degenerate set given once. Stability away from Γ wasn't calculated.", "The remaining notes are on the crystal's structure and ground state.", "In our tests on oxides, the gap in r²SCAN with a U missed measured ones by 0.5 eV on average, and was about as often too wide as too narrow.", "r²SCAN+U can choose the wrong magnetic order, or give one to a crystal that really has none."], "values": {"static_permittivity": 13.8, "electronic_permittivity": 5.36, "ionic_permittivity": 8.45, "refractive_index": 2.32, "principal_refractive_indices": [2.129, 2.373, 2.435], "birefringence": 0.307, "reflectance_below_the_gap": 0.158, "electronic_polarisability_Å3_per_formula_unit": 12.1, "static_permittivity_tensor": [[12.4, 0, 0], [0, 13.5, 0], [0, 0, 15.6]], "electronic_permittivity_tensor": [[4.53, 0, 0], [0, 5.63, 0], [0, 0, 5.93]], "born_charges_e": [{"site": "Lu", "mean": 3.96, "tensor": [[4.16, 0.5, 0], [0.15, 3.75, 0], [0, 0, 3.97]]}, {"site": "Mn1", "mean": 4.01, "tensor": [[2.38, -0.47, 0], [-0.62, 4.02, 0], [0, 0, 5.62]]}, {"site": "Mn2", "mean": 3.17, "tensor": [[2.38, 0.14, 0], [0.36, 3.93, 0], [0, 0, 3.2]]}, {"site": "O1", "mean": -2.3, "tensor": [[-1.57, -0.11, 0], [-0.1, -2.73, 0], [0, 0, -2.6]]}, {"site": "O2", "mean": -2.38, "tensor": [[-1.8, -0.19, 0], [-0.09, -2.05, 0], [0, 0, -3.29]]}, {"site": "O3", "mean": -2.05, "tensor": [[-2.0, -0.56, 0], [-0.63, -1.23, 0], [0, 0, -2.92]]}, {"site": "O4", "mean": -2.2, "tensor": [[-1.78, 0.36, 0.12], [0.36, -2.84, 0.56], [0.3, 0.49, -1.98]]}], "infrared_active_frequencies_cm-1": [88, 107, 143, 151, 155, 157, 163, 215, 216, 260, 260, 266, 297, 326, 333, 357, 368, 397, 422, 461, 463, 471, 489, 506, 517, 523, 535, 565, 574, 579, 622, 637, 641, 651, 690, 711], "permittivity_that_each_adds": [0.05, 0.04, 1.17, 0.51, 0.01, 0.5, 0.02, 0.04, 0.07, 0.07, 0.38, 0.38, 0.01, 0.12, 0.0, 0.51, 0.09, 0.06, 0.04, 0.65, 1.8, 0.12, 0.02, 0.6, 0.08, 0.0, 0.29, 0.31, 0.01, 0.02, 0.23, 0.01, 0.1, 0.1, 0.0, 0.02], "other_optical_frequencies_cm-1": [101, 105, 110, 113, 133, 135, 143, 166, 186, 209, 209, 215, 229, 240, 242, 244, 256, 277, 292, 295, 316, 318, 327, 335, 345, 351, 352, 380, 440, 444, 453, 455, 461, 470, 475, 480, 482, 487, 503, 512, 528, 533, 536, 550, 551, 569, 573, 574, 596, 604, 607, 638, 651, 652, 695, 716, 719], "highest_polar_longitudinal_frequency_cm-1": 741}, "structure": {"cell": {"a": 7.155, "b": 8.408, "c": 5.67}, "sites": [["Lu", "4g", 0.1357, 0.3299, 0], ["Mn", "4e", 0, 0, 0.2535], ["Mn", "4h", 0.0863, 0.652, 0.5], ["O", "4f", 0, 0.5, 0.2682], ["O", "4g", 0.1643, 0.0588, 0], ["O", "4h", 0.1501, 0.071, 0.5], ["O", "8i", 0.1102, 0.7942, 0.2397]], "relaxed_in": "r²SCAN+U (U = 1.7 eV on Mn)", "starting_structure": "a measured one from the Crystallography Open Database"}, "ground_state": {"method": "r²SCAN+U", "program": "dft", "energy_above_hull_meV_per_atom": 0, "magnetic_order": "antiferromagnetic"}, "notes_on_the_results": {"notes": ["Of the 8.45 that the ions add to the mean permittivity, 1.80 comes from the vibration at 463 cm⁻¹ (kinetic energy 74% O and 26% Mn) and 1.17 from that at 143 cm⁻¹ (55% Lu, 31% Mn and 15% O). The polar vibrations' mean frequency, weighted by what each adds and taken over inverse squares, is 244 cm⁻¹. That leaves out those under 143 cm⁻¹, which together add only 0.09.", "The lowest optical vibration's kinetic energy is 59% Lu, 21% O and 20% Mn, and the highest one's 94% O.", "The structure's symmetry forbids piezoelectricity.", "For comparison, the crystal was relaxed again and calculated wholly in PBEsol, with a U of 3.9 eV on Mn. Its volume there is 0.5% smaller. Its gap on the k-mesh is then 1.45 eV. That gives a mean electronic permittivity of 6.46 and a static one of 14.6, with the lowest vibration at 87 cm⁻¹. That relaxation, and any run in PBEsol with phonons or Berry phases, count in this record's times, but not in its values."]}, "run_times": {"this_property": ["r²SCAN+U finite-difference Γ-point phonons with their ground state (64 atoms, 24 k-points, spin-polarised): 24 min on 16 vCPUs (AMD EPYC).", "r²SCAN+U single point with Berry-phase polarisation, 57 runs (64 atoms, 40 k-points, spin-polarised): 65 s to 6.5 min each on 16 vCPUs, summing to 3.0 h.", "HSE06 single point (64 atoms, 8 k-points, spin-polarised): 40 min on 16 vCPUs (Intel Xeon).", "HSE06 DFPT permittivity and Born charges with their ground state (64 atoms, 8 k-points, further k-points of its own for the field's response, spin-polarised): 32 min on 32 vCPUs (Intel Xeon).", "PBEsol+U single point, 2 runs (64 atoms, 12 k-points, spin-polarised): 67 to 73 s each on 4 vCPUs (Intel Xeon).", "PBEsol+U single point (64 atoms, 64 k-points, spin-polarised): 1.8 min on 16 vCPUs (Intel Xeon).", "PBEsol+U search for the lowest filling of the orbitals (64 atoms, 6 k-points, spin-polarised, light settings): 3.1 min on 4 vCPUs (Intel Xeon).", "PBEsol+U relaxation (64 atoms, 12 k-points, spin-polarised, 5 steps): 71 s on 16 vCPUs (Intel Xeon).", "PBEsol+U single point with band energies, 3 runs (64 atoms, 64 k-points, spin-polarised): from 62 s (bands at 36 k-points) to 4.0 min (bands at 31 k-points) on 16 vCPUs, summing to 6.2 min.", "PBEsol+U DFPT Γ-point phonons, permittivity and Born charges with their ground state (64 atoms, 40 k-points, further k-points of its own for the field's response, spin-polarised): 49 min on 16 vCPUs (Intel Xeon).", "Together these used 98 vCPU-hours."]}}